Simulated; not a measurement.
{"formula": "Ba2AuInO4", "space_group": "P4/mmm", "property": "Seebeck coefficient against doping and temperature", "of": {"carriers": "holes"}, "method": {"name": "Boltzmann equation at a constant relaxation time, on r²SCAN's bands with spin–orbit coupling", "program": "The DFT code and BoltzTraP2 26.3.1", "known_error": "In our only tests with gaps over 1 eV in r²SCAN, on three oxides and TiCoSb, whose gaps reach 2.2 eV, it fell short of all 14 measured coefficients, typically by a third. Our checks add no k-points between the lines that a note describes, so a value can occasionally be off by several times what they show, above all where many bands cross near an edge, as in a supercell."}, "notes": ["Each mass is that of one parabolic band with as many holes and the same conductivity or Seebeck coefficient.", "The values without an axis are for grains of all orientations side by side.", "While one sign of carrier conducts, the coefficient depends on how the relaxation time changes with energy, and not on its length. The second set of values has scattering in proportion to the density of states, which in doped crystals missed measurements by more, nearly always falling short, and sometimes had the wrong sign.", "Doping only moves the Fermi level in the static crystal's bands, which is crude at 10²¹ per cm³. Phonon drag and polarons are left out, and whether the crystal can be so doped or so heated isn't calculated.", "The remaining notes are on the crystal's structure and ground state.", "The gap of an oxide of Zn, Cd, In or tetravalent Sn in r²SCAN is often half the real one."], "caution": "Some of these results are doubtful; see the notes after them.", "values": {"net_doping_per_cm3": [1e+18, 1e+19, 1e+20, 1e+21], "seebeck_coefficient_microvolt_per_K": {"300 K": [697, 499, 306, 147], "600 K": [805, 606, 409, 219], "900 K": [845, 646, 448, 252]}, "seebeck_coefficient_with_scattering_by_density_of_states_microvolt_per_K": {"300 K": [606, 408, 215, 58], "600 K": [737, 539, 343, 167], "900 K": [812, 614, 417, 231]}, "seebeck_coefficient_by_axis_microvolt_per_K": {"a": {"300 K": [696, 498, 305, 145], "600 K": [800, 602, 404, 214], "900 K": [842, 643, 445, 249]}, "c": {"300 K": [702, 504, 313, 159], "600 K": [827, 628, 431, 242], "900 K": [858, 659, 461, 263]}}, "conductivity_over_relaxation_time_1e18_per_ohm_m_s": {"300 K": [0.0097, 0.097, 0.93, 7.4], "600 K": [0.0062, 0.062, 0.61, 5.6], "900 K": [0.0049, 0.049, 0.49, 4.7]}, "conductivity_over_relaxation_time_by_axis_1e18_per_ohm_m_s": {"a": {"300 K": [0.012, 0.12, 1.2, 9.4], "600 K": [0.0077, 0.077, 0.76, 6.9], "900 K": [0.006, 0.06, 0.6, 5.7]}, "c": {"300 K": [0.0044, 0.044, 0.43, 3.4], "600 K": [0.0032, 0.032, 0.32, 3.0], "900 K": [0.0028, 0.028, 0.28, 2.7]}}, "fermi_level_below_the_valence_band_top_eV": {"300 K": [-0.14, -0.08, -0.02, 0.06], "600 K": [-0.36, -0.24, -0.12, 0.01], "900 K": [-0.6, -0.42, -0.24, -0.05]}, "conductivity_mass_in_electron_masses": {"300 K": [2.9, 2.9, 3.0, 3.8], "600 K": [4.5, 4.5, 4.6, 5.0], "900 K": [5.7, 5.7, 5.7, 6.0]}, "seebeck_mass_in_electron_masses": {"300 K": [4.8, 4.8, 5.0, 5.9], "600 K": [5.6, 5.6, 5.6, 5.6], "900 K": [5.1, 5.1, 5.0, 4.9]}, "highest_power_factor_over_relaxation_time_1e10_W_per_m_K2_s": {"300 K": 16, "600 K": 27, "900 K": 30}, "doping_at_that_power_factor_per_cm3": {"300 K": 1e+21, "600 K": 1e+21, "900 K": 1e+21}, "seebeck_coefficient_at_that_power_factor_microvolt_per_K": {"300 K": 147, "600 K": 219, "900 K": 252}, "gap_of_these_bands_eV": 2.07}, "structure": {"cell": {"a": 4.158, "c": 8.535}, "sites": [["Ba", "2g", 0, 0, 0.2753], ["Au", "1c", 0.5, 0.5, 0], ["In", "1d", 0.5, 0.5, 0.5], ["O", "2e", 0, 0.5, 0.5], ["O", "2h", 0.5, 0.5, 0.2343]], "relaxed_in": "r²SCAN", "starting_structure": "a calculated one, made by putting other elements into a structure from the Materials Project or the Crystallography Open Database and relaxing it with the learned potential PET-OMat"}, "ground_state": {"method": "r²SCAN", "program": "dft", "energy_above_hull_meV_per_atom": 0, "magnetic_order": "none"}, "notes_on_the_results": {"notes": ["The bands have a gap of 2.07 eV, against a gap of 2.06 eV without spin–orbit coupling.", "Within 0.3 eV of their top, the valence bands have maxima at M (one valley, shared by 2 bands), at Z (one valley, 0.04 eV lower) and at M (one valley, 0.19 eV lower). Valleys with a barrier of under 15 meV between them count as one. Where two bands cross, the interpolation can make the crossing look like a valley.", "The sums count the calculated bands' states within 1.2 eV of the band edges, with BoltzTraP2's limit on the Fermi function's argument (fd._FD_XMAX) set to 60. For the second set, our script finds the mean squared velocity at each energy in bins of 0.005 meV, on up to eight randomly shifted k-meshes.", "BoltzTraP2 interpolated the bands from 522 k-points that symmetry leaves distinct, and misses further points near the edges by about 1 meV. The crystal's lattice planes lie up to 8.5 Å apart, so each k-point near a band edge was put on a line of 12 across the zone, at right angles to those planes. As a check, the sums were repeated with lines of half as many, and with a Fourier series that is smoother from one line to the next, each time with other random shifts. That changes the given tables of Seebeck coefficients and conductivities by 1% or less, with a coefficient's size taken as at least 86 μV/K and at most 500.", "The highest power factor is sought among the dopings of 10¹⁷ to 10²¹ per cm³ that give the coefficient the carriers' own sign, and leave the Fermi level within 0.5 eV of the gap. At 300, 600 and 900 K it is still rising at one of those limits."]}, "run_times": {"this_property": ["r²SCAN+SOC single point with band energies, 3 runs (8 atoms, 64 k-points): from 10 s (bands at 40 k-points) to 18 s (bands at 134 k-points) on 16 vCPUs (AMD EPYC), summing to 42 s.", "r²SCAN+SOC single point with band energies, 2 runs (8 atoms, 64 k-points, bands at 140 k-points): 1.9 to 2.0 min each on 4 vCPUs (Intel Xeon).", "BoltzTraP2, band interpolation and Boltzmann transport, 3 runs (8 atoms, 6 bands): from 14 s (378 irreducible k-points) to 19 s (522 irreducible k-points) on 4 vCPUs (AMD EPYC), summing to 48 s.", "BoltzTraP2, band interpolation and search for valleys (8 atoms, 6 bands, 248 irreducible k-points): 3 s on 4 vCPUs (AMD EPYC).", "Together these used 30 vCPU-minutes."]}}